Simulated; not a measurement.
{"formula": "Sc2NiPtGa4", "space_group": "Amm2", "property": "orbital make-up of the electronic states", "method": {"name": "r²SCAN, with Löwdin's projections of the states", "program": "our DFT code", "known_error": "In our tests on 61 crystals, our DFT code and VASP agreed within 0.05 eV on a centre and 1 point on a share nine times in ten, but another choice of orbitals often changes a share by 10 to 60% of itself, and typically moves a centre by 0.1 eV, or by 0.3 for an early metal's d and 0.7 for a metal's p."}, "notes": ["Our DFT code projects the states on free atoms' orbitals, made orthogonal by Löwdin's method, and our own script averages over energy, so counts and shares are approximate.", "A shell's centre is the mean energy of the middle 80% of its filled states, over all its element's atoms, and its marks are the means around their 10% and 90% points. Its count includes its share of the bonds, so a formally empty shell has one too.", "Energies are from the Fermi level, and states are counted down to −12 eV, or −17 for Sc 3d, Ga 4s and Ga 4p. A shell may have gaps between its marks, so its centre is a mean and needn't be a level. Weight in a distant band can pull a mark far out, and the centre too.", "Densities of states are of both spins, and are converged to about 5%, except beside narrow peaks and in dips. Those at the Fermi level are averaged over about 0.1 eV, so beside a steep edge they take in its tail.", "The rest of the states lies in shells that aren't named, such as most elements' outer s, or in no orbital, as between the atoms. Most metals' empty p shells aren't projected on, so their neighbours' counts and shares take in part of that weight.", "The d shell of Sc is wide enough to take in part of the neighbours' states, so its weight in the filled states and at the Fermi level can be too high.", "These states are calculated without spin–orbit coupling, which would split Pt 5d."], "structure": {"cell": {"a": 6.49, "b": 4.125, "c": 9.645}, "sites": [["Sc", "2a", 0, 0, 0], ["Sc", "2b", 0.5, 0, 0.1591], ["Ni", "2a", 0, 0, 0.2813], ["Pt", "2b", 0.5, 0, 0.8728], ["Ga", "4c", 0.1919, 0, 0.7094], ["Ga", "4c", 0.2887, 0, 0.4432]], "relaxed_in": "r²SCAN", "starting_structure": "a calculated one from the Open Quantum Materials Database"}, "values": {"filled_shells": {"Sc 3d": {"electrons_per_atom": 1.8, "centre_eV": -2.09, "lower_mark_eV": -6.2, "upper_mark_eV": -0.3}, "Ni 3d": {"electrons_per_atom": 8.9, "centre_eV": -1.97, "lower_mark_eV": -3.0, "upper_mark_eV": -1.0}, "Pt 5d": {"electrons_per_atom": 8.9, "centre_eV": -4.09, "lower_mark_eV": -5.7, "upper_mark_eV": -2.2}, "Ga 4s": {"electrons_per_atom": 1.1, "centre_eV": -6.95, "lower_mark_eV": -9.7, "upper_mark_eV": -2.3}, "Ga 4p": {"electrons_per_atom": 2.4, "centre_eV": -3.37, "lower_mark_eV": -7.7, "upper_mark_eV": -0.7}}, "states_at_the_fermi_level_per_eV_per_atom": 0.36, "mean_states_per_eV_per_atom_in_ranges_from_the_fermi_level": {"−1.5 to 0 eV": 0.6, "−0.3 to 0 eV": 0.45, "0 to 0.3 eV": 0.29, "0 to 1.5 eV": 0.39}, "shares_at_the_fermi_level_percent": {"Sc 3d": 44, "Ga 4p": 30, "Ni 3d": 11, "Pt 5d": 5, "Ga 4s": 3, "the rest": 6}, "states_at_the_fermi_level_per_eV_per_atom_of_its_element": {"Sc 3d": 0.62, "Ni 3d": 0.32, "Pt 5d": 0.16, "Ga 4s": 0.021, "Ga 4p": 0.22}}, "ground_state": {"method": "r²SCAN", "program": "our DFT code", "energy_above_hull_meV_per_atom": 11, "magnetic_order": "none"}, "notes_on_the_results": {"notes": ["Within 1.5 eV of the Fermi level the density of states, per eV and atom and averaged over about 0.1 eV, is highest (0.81) at −1.20 eV. Within 1.5 eV of the Fermi level it is lowest (0.19) at +0.60 eV."]}, "run_times": {"this_property": ["Our DFT code, r²SCAN single point with density of states (8 atoms, 486 k-points, 2,890-point k-mesh for the density of states): 42 s on 16 vCPUs (AMD EPYC)."]}}